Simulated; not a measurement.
{"formula": "Ba3H5Cl", "space_group": "Cmcm", "property": "effective masses", "method": {"name": "r²SCAN without spin–orbit coupling or phonons, as the bare bands' conductivity masses, averaged over each edge's carriers at 300 K", "program": "The DFT code and BoltzTraP2 26.3.1", "known_error": "In our tests against HSE06 with spin–orbit coupling, r²SCAN's mean masses were 8% off for the electrons of 12 semiconductors and 13% off for the holes of nine, which were mostly too light."}, "notes": ["A carrier's mass is the harmonic mean over directions.", "The distance to the next band is the least at one k-point, among the states within 0.1 eV of the edge.", "Coordinates of k are in the reciprocal axes of the conventional cell.", "The remaining notes are on the crystal's structure and ground state.", "The gap in r²SCAN is typically 20 to 30% too narrow, by our tests."], "values": {"electron_mass_mₑ": 1.3, "electron_masses_by_direction_mₑ": {"along b": 1.3, "along a": 1.4, "along c": 1.4}, "electron_density_of_states_mass_mₑ": 1.8, "effective_density_of_conduction_states_at_300_K_per_cm3": 6.2e+19, "conduction_bottom_at": "Γ", "distance_to_the_next_conduction_band_eV": 0.17, "hole_mass_mₑ": 0.92, "hole_masses_by_direction_mₑ": {"along a": 0.58, "along c": 0.76, "along b": 4.6}, "hole_density_of_states_mass_mₑ": 1.2, "effective_density_of_valence_states_at_300_K_per_cm3": 3.1e+19, "valence_top_at": "zone-boundary point k = (0, 1, 0)", "distance_to_the_next_valence_band_eV": 0.33}, "structure": {"cell": {"a": 4.307, "b": 14.401, "c": 12.18}, "sites": [["Ba", "4c", 0, 0.0841, 0.25], ["Ba", "8f", 0, 0.3765, 0.0477], ["H", "4a", 0, 0, 0], ["H", "8f", 0, 0.1926, 0.0677], ["H", "8f", 0, 0.458, 0.6406], ["Cl", "4c", 0, 0.8532, 0.25]], "relaxed_in": "r²SCAN", "starting_structure": "a calculated one from the Alexandria database"}, "ground_state": {"method": "r²SCAN", "program": "dft", "energy_above_hull_meV_per_atom": 30, "magnetic_order": "none"}, "run_times": {"this_property": ["r²SCAN single point with band energies, 5 runs (18 atoms, 24 k-points): from 9 s (bands at 40 k-points) to 20 s (bands at 320 k-points) on 16 vCPUs (Intel Xeon), summing to 72 s.", "r²SCAN single point with band energies (18 atoms, 24 k-points, bands at 19 k-points): 13 s on 4 vCPUs (Intel Xeon).", "BoltzTraP2, band interpolation and Boltzmann transport (18 atoms, 4 bands, 421 irreducible k-points): 12 s on 4 vCPUs (AMD EPYC).", "Together these used 21 vCPU-minutes."]}}